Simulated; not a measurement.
{"formula": "SrIn4", "space_group": "I4/mmm", "property": "optical response and colour of a metal", "method": {"name": "r²SCAN", "program": "dft", "known_error": "In our tests on 21 metals, its reflectance near 633 nm missed the measured one by 4 percentage points in the median, but by 19 to 28 in copper, TiN and AuAl₂, and in an earlier test by 38 in VN."}, "notes": ["The spectrum is that of independent particles, without local fields or spin–orbit coupling. The free electrons' damping isn't calculated, but taken as 0.1 eV. The transitions between bands are smeared by 0.1 eV, and their lifetimes, which would smooth peaks and dips, are left out.", "A reflectance is a flat surface's at normal incidence, and the colour is that of its mirror reflection in daylight. They and ε are means over polarisations. The film is free-standing and has that mean ε, and the sunlight is AM1.5G. The sphere is far smaller than the wavelength, and a value for a range is a mean over photon energy. The dip is the lowest clear local minimum from 390 to 750 nm, and its place is only rough.", "The lowest plasmon is taken as the first energy at which ε₁ rises through zero with an ε₂ under 2, or under 5 if that zero is sharp. The strongest peak of energy loss can lie far higher. Over 8 eV ε₁ often grazes zero, so the plasmon can be many eV wide, and another zero could have counted. Its energy hasn't been tested against measurement."], "values": {"unscreened_plasma_energy_of_free_electrons_eV": 4.23, "least_unscreened_plasma_energy_over_polarisations_eV": 2.58, "polarisation_of_plasmon_and_onset": "across c", "lowest_plasmon_eV": 10.95, "interband_onset_eV": null, "reflectance_percent": {"450 nm": 69, "550 nm": 60, "633 nm": 59, "650 nm": 59}, "permittivity_at_633_nm": {"ε1": -0.24, "ε2": 28}, "dip_in_reflectance": {"wavelength_nm": 740, "reflectance_percent": 58}, "interband_ε2": {"0.5 eV": 56, "0.75 eV": 24, "1 eV": 18, "1.25 eV": 27, "1.5 eV": 30, "2 eV": 28, "3 eV": 15, "5 eV": 3.2}, "plasmonic_quality_−ε1/ε2_at_633_nm": 0.01, "colour_CIELAB": {"L*": 82, "a*": 0, "b*": -6, "C*": 6}, "sunlight_absorbed_by_an_opaque_piece_percent": 36, "daylight_through_a_10_nm_film_percent": 14, "width_of_hyperbolic_range_eV": 0.33, "absorption_of_a_small_sphere_in_water_um2_per_um3": {"400 to 700 nm": 10, "700 to 1350 nm": 4.8}, "mean_interband_ε2_from_800_to_2500_nm": 27}, "structure": {"cell": {"a": 4.905, "c": 12.128}, "sites": [["Sr", "2a", 0, 0, 0], ["In", "4d", 0, 0.5, 0.25], ["In", "4e", 0, 0, 0.3856]], "relaxed_in": "r²SCAN", "starting_structure": "a calculated one from the Materials Project"}, "ground_state": {"method": "r²SCAN", "program": "dft", "energy_above_hull_meV_per_atom": 0, "magnetic_order": "none"}, "notes_on_the_results": {"notes": ["The free electrons' plasma energy is 4.23 eV (4.9 across c and 2.6 along c). The plasmon is given for light polarised across c, where the crystal conducts best. That polarisation's ε₁ first rises through zero at 1.64 eV, but with an ε₂ of 24 that is too damped to count as a plasmon. The lowest zero that is sharp, or has little loss, is the plasmon at 10.95 eV.", "Up to 8 eV, the mean ε₂ of the transitions between bands has a local peak of 30 at 1.5 eV. For light polarised across c, the ε₂ of the transitions between bands is already over 1 at 0.3 eV, the lowest energy that is looked at, so no onset is given. A clear window, in which it stays under 1 just above the plasmon, is looked for only where the plasmon lies under 5 eV.", "At 633 nm, by axis, ε is −2.0 + 25i across c and 3.3 + 35i along c. Depending on the polarisation, it reflects 59% across c and 61% along c, a contrast of 2 points.", "The absorption of a small sphere of it in water has no strong, clear peak between 0.5 and 5 eV, but rises to 120 μm² per μm³ by 5 eV. The sphere's plasmon needs ε₁ near −3.5 and a small ε₂.", "From 0.69 eV to 1.02 eV the crystal is hyperbolic: ε₁ is negative for one polarisation and positive for another, and in both larger in size than ε₂. The loss matters least at 0.80 eV, where ε is −43 + 31i across c and 24 + 17i along c. Its lower end is set by the positive ε₁, where ε is 18 + 18i along c. Its upper end is set by the negative ε₁, where ε is −20 + 20i across c."]}, "run_times": {"this_property": ["r²SCAN single point with independent-particle optics (5 atoms, 400 k-points, 46 empty bands): 4.8 min on 4 vCPUs (AMD EPYC)."]}}